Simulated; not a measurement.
{"formula": "CaMgAl3", "space_group": "I-4m2", "property": "relaxed structure and formation energy", "method": {"name": "r²SCAN", "program": "dft", "known_error": "On alloys and other crystals with few anions or none in our tests, it missed measured formation enthalpies by 0.05 eV per atom and volumes by 1.5% on average. Its competing phases and elements may have used any of our builds. Put on one zero, their energies agreed within 0.13 meV per atom in nine of ten, but about one magnetic run in fifty ended in another state."}, "notes": ["A learned potential took the relaxation's first steps, and DFT finished it. No distortion of lower symmetry was looked for, except any that an order of spins or orbitals brings, so the crystal may be unstable against one.", "The hull is built from a list of measured and predicted phases of these elements, in the same method. Most of those were relaxed by a learned potential and then loosely by DFT, which in a few left the potential's cell as it was.", "The states at the Fermi level are averaged over about 0.1 eV.", "A label such as Al1 counts that element's sites, in the structure's order.", "The formation energy is relative to fcc Ca, hcp Mg and fcc Al.", "Our list of phases has no other structure of this formula, so none was compared."], "values": {"formation_energy_eV_per_atom": -0.201, "energy_above_hull_meV_per_atom": 23, "cohesive_energy_eV_per_atom": 3.12, "band_gap_eV": 0.0, "states_at_fermi_level_per_eV_per_atom": 0.23, "unenhanced_sommerfeld_coefficient_mJ_per_K2_per_mol_of_atoms": 0.54, "density_g_per_cm3": 2.17, "volume_Å3_per_atom": 22.25, "magnetic_order": "none", "dimensions_of_bonding": 3, "is_polar": false, "nearest_neighbours_Å": {"Al–Al": 2.55, "Mg–Al": 2.74, "Ca–Al": 3.33}, "neighbours": {"Ca": "12 Al (8 at 3.33 and 4 at 3.66 Å) and 4 Mg at 3.66 Å", "Mg": "8 Al (4 at 2.74 and 4 at 3.08 Å) and 4 Ca at 3.66 Å [distorted cuboctahedron]", "Al1": "4 Al at 2.74 Å, 4 Mg at 3.08 Å and 4 Ca at 3.66 Å [distorted cuboctahedron]", "Al2": "3 Al (1 at 2.55 and 2 at 2.74 Å), 2 Mg at 2.74 Å and 4 Ca at 3.33 Å"}, "lowest_mixture_of_other_formulas": [{"formula": "CaAl2", "space_group": "Fd-3m", "share_of_atoms": 0.6, "formation_energy_eV_per_atom": -0.363, "structure_is_from": "the Materials Project"}, {"formula": "Mg3Al2", "space_group": "P4_132", "share_of_atoms": 0.25, "formation_energy_eV_per_atom": -0.018, "structure_is_from": "OQMD"}, {"formula": "MgAl2", "space_group": "P6_3/mmc", "share_of_atoms": 0.15, "formation_energy_eV_per_atom": -0.012, "structure_is_from": "the Materials Project"}], "energy_above_that_mixture_meV_per_atom": 23}, "structure": {"cell": {"a": 4.352, "c": 11.75}, "sites": [["Ca", "2a", 0, 0, 0], ["Mg", "2c", 0, 0.5, 0.25], ["Al", "2d", 0, 0.5, 0.75], ["Al", "4e", 0, 0, 0.3915]], "relaxed_in": "r²SCAN", "before_relaxation": {"source": "a calculated one from the Open Quantum Materials Database", "space_group": "I-4m2", "cell": {"a": 4.356, "c": 11.797}, "sites": [["Ca", "2a", 0, 0, 0], ["Mg", "2c", 0, 0.5, 0.25], ["Al", "2d", 0, 0.5, 0.75], ["Al", "4e", 0, 0, 0.3916]]}}, "notes_on_the_results": {"notes": ["The relaxed crystal is itself among the listed phases, one from OQMD.", "No moments survive from a start with parallel spins."]}, "run_times": {"relaxation_and_ground_state": ["The learned potential PET-MAD, first guess at the structure, which DFT may not use (5 atoms): 12 s on 4 vCPUs (AMD EPYC).", "r²SCAN single point, 4 runs (5 atoms): from 5 s (256 k-points, spin-polarised, light settings) to 10 s (100 k-points, spin-polarised) on 4 vCPUs, summing to 28 s.", "r²SCAN relaxation, 2 runs (5 atoms): 8 s (400 k-points, 5 steps) and 12 s (864 k-points, 4 steps) on 4 vCPUs (Intel Xeon).", "r²SCAN single point with band energies (5 atoms, 400 k-points, bands at 184 k-points): 4 s on 16 vCPUs (AMD EPYC).", "Together these used 5.1 vCPU-minutes."]}}